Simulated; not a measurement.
{"formula": "Sr2Pt3In4", "space_group": "P-62m", "property": "surface energy and work function", "of": {"face": "(1 0 -1 0)", "termination": "PtIn, with Sr at 0.42 Å beneath it as cut"}, "method": {"name": "r²SCAN on a slab", "program": "dft", "known_error": "In our r²SCAN tests, work functions were 0.2 eV too low on average and up to 0.7 (37 faces of 16 crystals), and five elements' mean surface energies within 21% of measurement; compounds' are untested."}, "notes": ["The surface stress is rough: in our test on one face of a metal, it went from 0.8 to 1.9 N/m with the mesh and the thickness.", "The cut breaks 20.9 Sr–In (3.41 to 3.71 Å), 9.0 Sr–Pt (2.94 to 3.43 Å) and 6.0 Pt–In (2.79 Å) bonds per nm², for the two new faces together.", "The slab is bare and stoichiometric. A learned potential (PET-OMat) chose its cut and starting positions, from which r²SCAN relaxed it. A reconstruction may have been missed, and no other thickness was tried.", "The values leave out spin–orbit coupling."], "structure": {"cell": {"a": 14.725, "c": 4.544}, "sites": [["Sr", "2c", "1/3", "2/3", 0], ["Sr", "3f", 0.4482, 0, 0], ["Sr", "3g", 0.8131, 0, 0.5], ["Pt", "3f", 0.1815, 0, 0], ["Pt", "3f", 0.6476, 0, 0], ["Pt", "6k", 0.1698, 0.4823, 0.5], ["In", "1a", 0, 0, 0], ["In", "3g", 0.2772, 0, 0.5], ["In", "6j", 0.1839, 0.3793, 0], ["In", "6k", 0.1245, 0.645, 0.5]], "relaxed_in": "r²SCAN", "starting_structure": "a calculated one from the Materials Project", "slab": {"atoms": 36, "thickness_A": 12.8, "surface_cell": {"a": 4.54, "b": 14.73, "gamma": 90.0}}}, "values": {"surface_energy_J_per_m2": 0.88, "work_function_eV": 3.22, "tensile_surface_stress_averaged_over_directions_N_per_m": 0.7, "outer_atoms_move_out_from_slab_middle_A": {"In": -0.09, "Pt": -0.3}}, "ground_state": {"method": "r²SCAN", "program": "dft", "energy_above_hull_meV_per_atom": 0, "magnetic_order": "none"}, "run_times": {"this_property": ["The learned potential PET-OMat, first guess at the structure, which DFT may not use (36 atoms): 9 s on 4 vCPUs (Intel Xeon).", "The learned potential PET-OMat, screening and relaxations of candidate slabs, 4 runs (at most 112 atoms): from 58 s (1 face) to 3.9 min (7 faces) on 16 vCPUs, summing to 7.3 min.", "r²SCAN relaxation in a fixed cell (36 atoms, 24 k-points, cell with vacuum, 5 steps): 3.2 min on 4 vCPUs (Intel Xeon 6975P-C).", "r²SCAN relaxation in a fixed cell, 4 runs (cell with vacuum): from 4.6 min (72 atoms, 16 k-points, 5 steps) to 11 min (108 atoms, 8 k-points, 5 steps) on 16 vCPUs (Intel Xeon), summing to 31 min.", "r²SCAN single point, 3 runs (36 atoms): from 2.5 min (48 k-points, cell with vacuum) to 6.7 min (336 k-points) on 4 vCPUs, summing to 12 min.", "r²SCAN single point (36 atoms, 288 k-points): 9 s on one H100 GPU.", "r²SCAN single point, 4 runs (cell with vacuum): from 5.0 min (72 atoms, 36 k-points) to 17 min (108 atoms, 24 k-points) on 16 vCPUs (Intel Xeon), summing to 41 min.", "Together these used 22 vCPU-hours and 9 s of an H100.", "These runs were for 5 cuts of its faces together."]}}